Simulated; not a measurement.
{"formula": "Ga3AlAs4", "space_group": "P-43m", "property": "a dopant's or impurity's charge states, levels and formation energy", "of": {"defect": "Re on Al's site"}, "series": ["Guests on Al's site in Ga3AlAs4 (P-43m)", "Re on Al's site in different crystals"], "results": {"r²SCAN": {"method": {"name": "r²SCAN supercell at one k-point, searched from several starting structures in PBEsol, corrected for its size, and set against HSE06's band edges, with the energies of the states that are stable or nearly so from a larger supercell of 96 atoms at four k-points", "program": "VASP 6.6.1 for the supercells and the alignment of the band edges, and our DFT code for the host's permittivities, gap in HSE06 and competing phases, with our own scripts for the search, the relaxations and the size correction", "known_error": "As it's run here, against 33 measured levels of 4d and 5d metals on a site (21 in Si or Ge), this method was 0.18 eV off on average, or 14% of the gap (35% at worst), and mostly too high, where guessing mid-gap is 26% off. Any that it didn't find in the gap (5) count as at its edge. That passed our mark. The tests of the method as it's run here weren't blind: the calculation, and our rules for which values count, were refined after results on those cases had been seen, though nothing was fitted to them. Formation energies were checked only for 8 interstitial 3d metals in Si, and were 0.43 eV (16%) from measured ones on average, and mostly too low.", "formation_energies": "They are VASP's, all raised by 0.04 eV, which is our DFT code's difference from it on single points at a charge of 0, each with its own elements. That is because VASP's PAW files here are lighter."}, "values": {"host_band_gap_in_HSE06_eV": 1.67, "stable_charges": [2, 1, 0, -1], "transition_levels": [{"charges": "+2/+1", "above_valence_band_eV": 0.07, "below_conduction_band_eV": 1.6}, {"charges": "+1/0", "above_valence_band_eV": 0.4, "below_conduction_band_eV": 1.27}, {"charges": "0/-1", "above_valence_band_eV": 1.63, "below_conduction_band_eV": 0.04}], "formation_energy_with_fermi_level_at_valence_band_top_eV": {"+3": 2.69, "+2": 1.88, "+1": 1.95, "0": 2.34, "-1": 3.97, "-2": 5.98}, "formation_energy_with_fermi_level_in_mid_gap_eV": 2.34, "growth_for_these_energies": {"favours_the_defect": "most", "chemical_potentials_from_elements_at_0_K_eV": {"Re": 0.0, "Al": -1.09}, "in_equilibrium_with": ["elemental Re", "solid Re₆As₁₃ (structure by analogy)", "solid AlAs from the Materials Project"]}, "unpaired_electrons": {"+2": 2, "+1": 1, "0": 0, "-1": 1}, "capture_of_a_carrier": {"check_of_the_relaxation_energy": {"method": "r²SCAN in VASP, on its own structures, corrected for each cell's size", "in_the_first_supercell_at_one_k_point_eV": 0.08, "in_96_atoms_with_four_k_points_eV": 0.08}, "charge_before": 1, "captures": "electron", "zero_phonon_line_eV": 1.27, "relaxation_energy_eV": 0.08, "mean_phonon_energy_meV": null, "huang_rhys_factor": null, "classical_barrier_to_nonradiative_capture_eV": null, "emission_peak_if_radiative_eV": 1.19, "emission_width_at_300_K_eV": 0.16}}, "bader_charges": {"method": "Bader's partition of r²SCAN's density in our DFT code, on VASP's structures and spins, in units of e. They are usually much smaller than formal charges.", "by_the_cell's_charge": {"+2": {"guest": 0.57, "atom_that_it_replaces": 2.1, "nearest_neighbours": [{"element": "As", "count": 4, "mean_charge": -0.59, "in_the_perfect_crystal": -1.1}]}, "+1": {"guest": 0.5, "atom_that_it_replaces": 2.1, "nearest_neighbours": [{"element": "As", "count": 4, "mean_charge": -0.62, "in_the_perfect_crystal": -1.1}]}, "0": {"guest": 0.41, "atom_that_it_replaces": 2.1, "nearest_neighbours": [{"element": "As", "count": 4, "mean_charge": -0.63, "in_the_perfect_crystal": -1.1}]}, "−1": {"guest": 0.32, "atom_that_it_replaces": 2.1, "nearest_neighbours": [{"element": "As", "count": 4, "mean_charge": -0.65, "in_the_perfect_crystal": -1.1}]}}}, "second_code": {"method": "Our DFT code repeated the stable states in r²SCAN as single points on VASP's structures and spins, with its own PAW files and its own energies of the elements. It then searched each for a lower electronic state, with the spin free and the atoms held. The structures, the band edges, any change in a larger supercell and any hydrogen-like estimate are taken from the first calculation, so those aren't checked.", "levels_above_valence_band": {"(+2/+1)": {"VASP_eV": 0.07, "dft_eV": 0.08, "difference_as_percent_of_the_gap": 0.8}, "(+1/0)": {"VASP_eV": 0.4, "dft_eV": 0.41, "difference_as_percent_of_the_gap": 0.9}, "(0/−1)": {"VASP_eV": 1.63, "dft_eV": 1.63, "difference_as_percent_of_the_gap": 0.2}}, "formation_energy_from_the_elements_in_mid_gap": {"VASP_eV": 3.4, "dft_eV": 3.44, "difference_as_percent": 1.0}, "search_by_charge": {"+2": "It found no state more than 0.05 eV lower.", "+1": "It found no state more than 0.05 eV lower.", "0": "It found no state more than 0.05 eV lower.", "−1": "It found no state more than 0.05 eV lower."}}, "g0w0": {"method": "Our DFT code ran G₀W₀ from r²SCAN, without spin–orbit coupling, on the host's own cell, with a k-mesh of 3×3×3, and on the defect's closed shells, with the supercell's 48 sites and one k-point. A closed shell's quasiparticle gives the level with the atoms held, and our own code corrects that for the cell's size, taking its charge as a point. VASP's energy of the relaxation that follows is added where an electron leaves, and subtracted where one arrives. A level that takes several electrons at once is the mean of its steps. These levels weren't converged in the cell's size or checked against measurements, and a d or f level can depend strongly on the functional from which G₀W₀ starts.", "host's_gap_eV": 1.77, "levels": {"(+1/0)": {"r²SCAN's_level_as_percent_of_HSE06's_gap": 24, "G₀W₀'s_level_above_its_valence_band_eV": 0.48, "as_percent_of_its_gap": 27, "steps": [{"from_charge": 0, "to_charge": 1, "G₀W₀'s_level_with_the_atoms_held_eV": 0.42, "r²SCAN's_relaxation_energy_eV": 0.07, "change_in_a_larger_supercell_eV": -0.01}]}, "(0/−1)": {"r²SCAN's_level_as_percent_of_HSE06's_gap": 98, "G₀W₀'s_level_above_its_valence_band_eV": 1.76, "as_percent_of_its_gap": 100, "steps": [{"from_charge": 0, "to_charge": -1, "G₀W₀'s_level_with_the_atoms_held_eV": 1.82, "r²SCAN's_relaxation_energy_eV": 0.15, "change_in_a_larger_supercell_eV": 0.09}]}}}}, "HSE06": {"method": {"name": "HSE06 supercell at one k-point, with the atoms relaxed from where r²SCAN left them after a search in PBEsol, and corrected for its size, with r²SCAN's changes of energy in a larger supercell of 96 atoms at four k-points", "program": "Our DFT code, after the semilocal runs in VASP 6.6.1, with our own scripts for the search, the relaxations and the size correction", "known_error": "As it's run here, against 33 measured levels of 4d and 5d metals on a site (21 in Si or Ge), this method was 0.12 eV off on average, or 10% of the gap (32% at worst), and mostly too high, where guessing mid-gap is 26% off. Any that it didn't find in the gap (6) count as at its edge. That passed our mark. The tests of the method as it's run here weren't blind: the calculation, and our rules for which values count, were refined after results on those cases had been seen, though nothing was fitted to them."}, "values": {"host_band_gap_eV": 1.67, "stable_charges": [1, 0, -1], "transition_levels": [{"charges": "+1/0", "above_valence_band_eV": 0.38, "below_conduction_band_eV": 1.3}, {"charges": "0/-1", "above_valence_band_eV": 1.66, "below_conduction_band_eV": 0.01}], "capture_of_a_carrier": {"check_of_the_relaxation_energy": {"method": "r²SCAN in VASP, on its own structures, corrected for each cell's size", "in_the_first_supercell_at_one_k_point_eV": 0.08, "in_96_atoms_with_four_k_points_eV": 0.08}, "charge_before": 1, "captures": "electron", "zero_phonon_line_eV": 1.3, "relaxation_energy_eV": 0.07, "mean_phonon_energy_meV": null, "huang_rhys_factor": null, "classical_barrier_to_nonradiative_capture_eV": null, "emission_peak_if_radiative_eV": 1.22, "emission_width_at_300_K_eV": 0.14}}}, "DD-RSH-CAM": {"method": {"name": "DD-RSH-CAM supercell at one k-point, with the atoms relaxed from where r²SCAN left them after a search in PBEsol, and corrected for its size, with r²SCAN's changes of energy in a larger supercell of 96 atoms at four k-points", "program": "Our DFT code, after the semilocal runs in VASP 6.6.1, with our own scripts for the search, the relaxations and the size correction", "known_error": "As it's run here, against 31 measured levels of 4d and 5d metals on a site (21 in Si or Ge), this method was 0.17 eV off on average, or 13% of the gap (32% at worst), and mostly too high, where guessing mid-gap is 25% off. Any that it didn't find in the gap (6) count as at its edge. That passed our mark. It gave no value for 2 more. The tests of the method as it's run here weren't blind: the calculation, and our rules for which values count, were refined after results on those cases had been seen, though nothing was fitted to them."}, "values": {"host_band_gap_eV": 1.89, "stable_charges": [2, 1, 0, -1], "transition_levels": [{"charges": "+2/+1", "above_valence_band_eV": 0.06, "below_conduction_band_eV": 1.83}, {"charges": "+1/0", "above_valence_band_eV": 0.41, "below_conduction_band_eV": 1.48}, {"charges": "0/-1", "above_valence_band_eV": 1.7, "below_conduction_band_eV": 0.19}], "capture_of_a_carrier": {"check_of_the_relaxation_energy": {"method": "r²SCAN in VASP, on its own structures, corrected for each cell's size", "in_the_first_supercell_at_one_k_point_eV": 0.08, "in_96_atoms_with_four_k_points_eV": 0.08}, "charge_before": 1, "captures": "electron", "zero_phonon_line_eV": 1.48, "relaxation_energy_eV": 0.09, "mean_phonon_energy_meV": null, "huang_rhys_factor": null, "classical_barrier_to_nonradiative_capture_eV": null, "emission_peak_if_radiative_eV": 1.39, "emission_width_at_300_K_eV": 0.16}}}}, "agreement": "The functionals r²SCAN, HSE06 and DD-RSH-CAM agree that this defect can turn positive (a donor level) or negative (an acceptor level), but not on its charges: in r²SCAN and DD-RSH-CAM it is stable at a charge of +2, +1, 0 and −1; in HSE06 at +1, 0 and −1. A level counts here however deep it is, and needn't dope the crystal. Of the levels that can be compared, (0/−1) differs most: r²SCAN, HSE06 and DD-RSH-CAM put it 98%, 99% and 90% of the way up their gaps, and differ by 9% of the gap. These results aren't independent: the hybrids start from r²SCAN's structures and spins, or from each other's, and try no other charge, and r²SCAN takes HSE06's band edges.", "formation_energy_from_the_elements_in_mid_gap": {"about": "The guest comes from its element at 0 K, and any atom that it replaces returns to its own, so no compound limits their chemical potentials. The Fermi level is in the middle of HSE06's gap, and each method has its own lowest charge there. The elements have r²SCAN's structures and magnetic orders in each method, but for weak moments and moves worth under 0.05 eV, and any change that r²SCAN found in a larger supercell is added in each. Unless it's noted otherwise, the r²SCAN and rev-vdW-DF2 values are VASP's, shifted by our DFT code's difference from it on single points in r²SCAN. The HSE06 value comes from the same code and supercells as its levels, with no dispersion forces. The rev-vdW-DF2 value comes from single points in VASP on r²SCAN's structures and spins, at each charge within 0.5 eV of the lowest in r²SCAN. HSE06's and rev-vdW-DF2's formation energies haven't been checked against measurements. HSE06's value rests on elemental Re, and a hybrid is poorly suited to a metal with partly filled d bands.", "r²SCAN": {"program": "VASP, shifted towards our DFT code", "charge": 0, "energy_eV": 3.44}, "HSE06": {"program": "our DFT code", "charge": 0, "energy_eV": 3.47, "by_charge_with_fermi_level_at_valence_band_top_eV": {"+1": 3.09, "0": 3.47, "−1": 5.12}}, "rev-vdW-DF2": {"program": "VASP, shifted towards our DFT code", "charge": 0, "energy_eV": 3.52}, "agreement": {"on_the_sign": "they agree", "spread_eV": 0.08, "spread_as_percent_of_the_mean_size": 2}}, "explaining_quantities": {"about": "These are for the first supercell, and the charges that came out stable, except those whose energy is only an estimate. Each functional relaxes from the last one's structure, and stops once it's predicted to gain under 8 meV more (16 in r²SCAN, after its first step), so distances may be a few hundredths of an Å off its own minimum, or still the last one's. One k-point can split bonds that should be equal, by as much as 6% for a soft centre in a narrow gap, and so a splitting of that size doesn't show a real distortion. A guest's move off its site may be false too. Orbitals are Kohn–Sham ones at the supercell's one k-point, which misses the band edges, and count from that functional's own valence-band top with no correction for the cell's charge, so they aren't transition levels. The nearest atoms needn't all be bonded.", "host_band_edges_on_r²SCAN's_structure_with_the_mean_potentials_aligned": {"r²SCAN": {"valence_band_top_eV": 0.0, "conduction_band_bottom_eV": 1.28}, "HSE06": {"valence_band_top_eV": -0.18, "conduction_band_bottom_eV": 1.49}}, "host_static_permittivity_in_r²SCAN_principal_values": [12.6, 12.6, 12.6], "r²SCAN": {"moments_and_shares": "within VASP's atomic spheres", "nearest_atoms_of_the_replaced_atom_Å": {"As": [2.45, 2.45, 2.45, 2.45]}, "by_charge": {"+2": {"nearest_atoms_Å": {"As": [2.41, 2.42, 2.42, 2.42]}, "guest_off_its_site_Å": 0.02, "largest_move_of_a_host_atom_Å": 0.08, "the_cell's_moment_μB": 2, "moment_on_the_guest_μB": 1.44, "highest_filled_orbital": {"eV": -0.62, "percent_on_the_guest": 25}, "lowest_empty_orbital": {"eV": 0.25, "percent_on_the_guest": 64}}, "+1": {"nearest_atoms_Å": {"As": [2.41, 2.41, 2.41, 2.42]}, "guest_off_its_site_Å": 0.01, "largest_move_of_a_host_atom_Å": 0.05, "the_cell's_moment_μB": 1, "moment_on_the_guest_μB": 0.74, "highest_filled_orbital": {"eV": 0.07, "percent_on_the_guest": 64}, "lowest_empty_orbital": {"eV": 0.45, "percent_on_the_guest": 66}}, "0": {"nearest_atoms_Å": {"As": [2.41, 2.41, 2.41, 2.42]}, "guest_off_its_site_Å": 0.0, "largest_move_of_a_host_atom_Å": 0.05, "the_cell's_moment_μB": 0, "highest_filled_orbital": {"eV": 0.28, "percent_on_the_guest": 65}, "lowest_empty_orbital": {"eV": 1.39, "percent_on_the_guest": 47}}, "-1": {"nearest_atoms_Å": {"As": [2.4, 2.4, 2.41, 2.41]}, "guest_off_its_site_Å": 0.11, "largest_move_of_a_host_atom_Å": 0.12, "the_cell's_moment_μB": 1, "moment_on_the_guest_μB": 0.45, "highest_filled_orbital": {"eV": 1.13, "percent_on_the_guest": 48}, "lowest_empty_orbital": {"eV": 1.65, "percent_on_the_guest": 38}}}}, "HSE06": {"moments_and_shares": "Hirshfeld's and Voronoi's, in our DFT code", "nearest_atoms_of_the_replaced_atom_Å": {"As": [2.45, 2.45, 2.45, 2.45]}, "by_charge": {"+1": {"nearest_atoms_Å": {"As": [2.4, 2.4, 2.4, 2.41]}, "guest_off_its_site_Å": 0.01, "largest_move_of_a_host_atom_Å": 0.06, "the_cell's_moment_μB": 1, "moment_on_the_guest_μB": 0.74, "highest_filled_orbital": {"eV": -0.14, "percent_on_the_guest": 42}, "lowest_empty_orbital": {"eV": 0.94, "percent_on_the_guest": 51}}, "0": {"nearest_atoms_Å": {"As": [2.4, 2.4, 2.4, 2.4]}, "guest_off_its_site_Å": 0.01, "largest_move_of_a_host_atom_Å": 0.06, "the_cell's_moment_μB": 0, "highest_filled_orbital": {"eV": 0.11, "percent_on_the_guest": 45}, "lowest_empty_orbital": {"eV": 1.79, "percent_on_the_guest": 30}}, "-1": {"nearest_atoms_Å": {"As": [2.39, 2.4, 2.4, 2.4]}, "guest_off_its_site_Å": 0.13, "largest_move_of_a_host_atom_Å": 0.14, "the_cell's_moment_μB": 1, "moment_on_the_guest_μB": 0.52, "highest_filled_orbital": {"eV": 1.09, "percent_on_the_guest": 34}, "lowest_empty_orbital": {"eV": 2.06, "percent_on_the_guest": 22}}}}, "DD-RSH-CAM": {"moments_and_shares": "Hirshfeld's and Voronoi's, in our DFT code", "nearest_atoms_of_the_replaced_atom_Å": {"As": [2.45, 2.45, 2.45, 2.45]}, "by_charge": {"+2": {"no_atom_moved_in_this_functional": true, "nearest_atoms_Å": {"As": [2.41, 2.41, 2.41, 2.41]}, "guest_off_its_site_Å": 0.02, "largest_move_of_a_host_atom_Å": 0.08, "the_cell's_moment_μB": 2, "moment_on_the_guest_μB": 1.54, "highest_filled_orbital": {"eV": -0.71, "percent_on_the_guest": 6}, "lowest_empty_orbital": {"eV": 0.86, "percent_on_the_guest": 49}}, "+1": {"no_atom_moved_in_this_functional": true, "nearest_atoms_Å": {"As": [2.41, 2.4, 2.41, 2.41]}, "guest_off_its_site_Å": 0.01, "largest_move_of_a_host_atom_Å": 0.05, "the_cell's_moment_μB": 1, "moment_on_the_guest_μB": 0.79, "highest_filled_orbital": {"eV": -0.16, "percent_on_the_guest": 41}, "lowest_empty_orbital": {"eV": 1.09, "percent_on_the_guest": 50}}, "0": {"nearest_atoms_Å": {"As": [2.39, 2.39, 2.4, 2.4]}, "guest_off_its_site_Å": 0.01, "largest_move_of_a_host_atom_Å": 0.06, "the_cell's_moment_μB": 0, "highest_filled_orbital": {"eV": 0.03, "percent_on_the_guest": 43}, "lowest_empty_orbital": {"eV": 1.87, "percent_on_the_guest": 30}}, "-1": {"nearest_atoms_Å": {"As": [2.39, 2.39, 2.4, 2.4]}, "guest_off_its_site_Å": 0.13, "largest_move_of_a_host_atom_Å": 0.13, "the_cell's_moment_μB": 1, "moment_on_the_guest_μB": 0.54, "highest_filled_orbital": {"eV": 1.07, "percent_on_the_guest": 33}, "lowest_empty_orbital": {"eV": 2.14, "percent_on_the_guest": 20}}}}}, "structure": {"host": {"relaxed_in": "r²SCAN", "relaxed_by": "our DFT code", "cell": {"a": 5.671}, "sites": [["Ga", "3c", 0, 0.5, 0.5], ["Al", "1a", 0, 0, 0], ["As", "4e", 0.2498, 0.2498, 0.2498]], "starting_structure": "an ordered model of a disordered alloy, made by putting other elements into a structure from the Materials Project or the Crystallography Open Database and relaxing it with the learned potential PET-OMat"}, "defect_in_r²SCAN": {"supercell_vectors_Å": [[-5.671, -5.671, 5.671], [-5.671, 5.671, 5.671], [-5.671, 0.0, -11.342]], "the_16_nearest_atoms_from_the_guest_by_charge_Å": {"+2": [["As", 1.39, -1.4, -1.4], ["As", -1.39, -1.4, 1.39], ["As", 1.4, 1.39, 1.39], ["As", -1.39, 1.39, -1.4], ["Ga", -2.84, -2.86, -0.07], ["Ga", -0.04, 2.85, 2.85], ["Ga", 2.85, -2.86, 0.06], ["Ga", 0.08, -2.87, 2.85], ["Ga", -2.85, 0.05, 2.86], ["Ga", -2.86, 2.85, 0.04], ["Ga", 0.05, 2.85, -2.87], ["Ga", 2.87, 2.85, -0.06], ["Ga", -0.07, -2.87, -2.86], ["Ga", 2.87, -0.06, 2.86], ["Ga", -2.87, -0.06, -2.87], ["Ga", 2.86, 0.05, -2.87]], "+1": [["As", 1.4, 1.39, 1.39], ["As", -1.39, 1.39, -1.4], ["As", 1.39, -1.41, -1.39], ["As", -1.39, -1.42, 1.39], ["Ga", -2.84, 0.03, 2.85], ["Ga", -0.01, 2.84, 2.84], ["Ga", 0.05, -2.85, 2.83], ["Ga", -2.84, 2.84, 0.02], ["Ga", -2.84, -2.85, -0.04], ["Ga", -0.03, -2.85, -2.85], ["Ga", 2.85, -2.85, 0.03], ["Ga", 0.03, 2.84, -2.86], ["Ga", 2.86, 2.84, -0.04], ["Ga", 2.86, -0.05, 2.84], ["Ga", -2.85, -0.05, -2.86], ["Ga", 2.85, 0.03, -2.86]], "0": [["As", 1.39, 1.39, 1.39], ["As", -1.38, 1.39, -1.39], ["As", 1.39, -1.39, -1.39], ["As", -1.4, -1.39, 1.39], ["Ga", -2.83, -2.84, -0.01], ["Ga", 0.02, -2.84, 2.83], ["Ga", 2.84, -0.01, 2.83], ["Ga", -2.83, -0.01, -2.84], ["Ga", 2.84, -2.83, 0.01], ["Ga", -0.01, -2.84, -2.84], ["Ga", -2.83, 0.02, 2.84], ["Ga", 2.84, 0.02, -2.84], ["Ga", -2.83, 2.85, 0.01], ["Ga", -0.01, 2.85, 2.83], ["Ga", 0.01, 2.85, -2.84], ["Ga", 2.84, 2.84, -0.02]], "-1": [["As", 1.36, 1.45, 1.34], ["As", -1.35, 1.45, -1.35], ["As", 1.46, -1.26, -1.44], ["As", -1.46, -1.27, 1.44], ["Ga", -0.01, -2.72, 2.82], ["Ga", 0.02, -2.71, -2.83], ["Ga", -2.85, -2.72, 0.01], ["Ga", 2.85, -2.72, -0.02], ["Ga", -2.82, 0.11, -2.82], ["Ga", 2.83, 0.11, 2.81], ["Ga", 0.02, 2.92, 2.8], ["Ga", -0.01, 2.92, -2.81], ["Ga", -2.81, 2.92, -0.02], ["Ga", -2.87, 0.11, 2.87], ["Ga", 2.82, 2.92, 0.0], ["Ga", 2.88, 0.1, -2.88]]}}}, "notes": {"on all the methods": ["Charges from +4 to −4 were calculated, in a supercell of 48 atoms whose images lie 9.8 Å apart. There, at one mean-value k-point, away from Γ, VASP relaxed 63 defect structures with PBEsol, and then, with r²SCAN, the best at each charge that the defect held. A relaxation stops, often at its first step in the second functional, once it is predicted to gain under 4 meV more in the first or 8 meV in the second (16 after its first step), and that gain is counted. One that runs out of steps may have up to 50 meV left. The size correction (after Kumagai and Oba) uses a static permittivity of 12.6. Of the structures in PBEsol, 28 began from random distortions, at charges of +2, +1, 0, −1 and −2. Where PBEsol left other forms near the best there, the lowest few were relaxed in r²SCAN too. That stage found no clearly lower state that is counted.", "Only the nearest neighbours are listed, so longer bonds may be left out.", "Every value leaves out spin–orbit coupling, which in r²SCAN narrows the host's gap by 0.10 eV (8%). It is strong in the 5d shell of Re, so any level or spin that involves that shell is less sure.", "The host was relaxed with its symmetry kept. On a coarser k-mesh that both codes took, VASP's gap with the supercell's PAW files differs from our DFT code's in HSE06 by −0.017 eV (−1.0%), and in DD-RSH-CAM by −0.084 eV (−4.5%). The conduction-band bottom is set by our DFT code's gap, so depths below it from VASP's cells would change by as much against VASP's own.", "DD-RSH-CAM's share of exact exchange comes from the electronic permittivity in r²SCAN, and wasn't made self-consistent. Fitted to the screening in the random-phase approximation on r²SCAN's bands, its inverse range is 1.20 Å⁻¹.", "The search can still miss a lower structure. In 91 settled defects of a random sample, twelve further random starting structures at each charge that they held lowered the least energy at some Fermi level by over 0.1 eV in 11, in r²SCAN's first supercell. The median of those falls was 0.4 eV (17% of the gap), and the largest 1.9 eV. Counting unstable charges too, 27 of 424 states fell by over 0.1 eV. This record's values include no such further random structures.", "To scale any error here, 0.1 eV is 6% of this crystal's gap in HSE06. The tests and other runs of ours that the methods' notes cite mostly used earlier builds of the programs."], "on r²SCAN": ["Aligned by the mean electrostatic potential, HSE06's valence-band top lies 0.18 eV below r²SCAN's, and its conduction-band bottom 0.21 eV above r²SCAN's, whose gap is 1.28 eV with the supercell's settings. Unless it is said below, a deep level stays put while those edges move, so its depth changes by that edge's shift.", "With r²SCAN, VASP also relaxed the states that are stable or nearly so in a larger supercell, of 96 atoms whose images lie 13.9 Å apart, and corrected them likewise. That changed their energies by −0.32 eV at +2, −0.24 eV at +1, −0.26 eV at 0 and −0.17 eV at −1. In that cell they and the perfect crystal were last relaxed with four k-points in place of one, which by itself changed their energies by up to 0.08 eV. The results include those changes, while the structures and the relaxation that follows a capture are the first cell's. Any other charge takes the change of the nearest one that was repeated. Counting from the valence-band top, the first cell alone gave (+1/0) at 0.41 eV; (0/−1) at 1.54 eV. A still larger cell might move the formation energy by up to as much again, either way.", "At a charge of +2, with two unpaired electrons and 78% of the atoms' spin on one Re, it has 4 As at 2.42 Å, where Al had 4 As at 2.45 Å. At a charge of +1, with one unpaired electron and 79% of the atoms' spin on one Re, it has 4 As at 2.41 Å, where Al had 4 As at 2.45 Å. At a charge of 0, it has 4 As at 2.41 Å, where Al had 4 As at 2.45 Å. At a charge of −1, with one unpaired electron and 63% of the atoms' spin on one Re, it has 4 As at 2.40 Å, where Al had 4 As at 2.45 Å.", "These energies put the crystal 3 meV per atom above its competing phases of other formulas, which is within the functional's error, so it is taken as level with them, which narrows the chemical potentials' range or fixes them.", "At a charge of +1 the defect can capture an electron from the conduction-band bottom, which frees 1.27 eV. The atoms then move, by 0.9 amu^½ Å in mass-weighted distance, and give 0.08 eV to phonons, so the emission peaks at 1.19 eV. Of that relaxation, 0.03 eV is the correction for the cell's size, mostly for the ions' polarisation beyond it. The motion and its forces are only those within the cell. They relax too little within the cell for the phonons' energy to be told from noise, but by a classical estimate the band is 0.16 eV wide at half its height at 300 K. As it came, that energy is 25 meV, for a Huang–Rhys factor of 3.3, which is only for information. The two states' parabolas cross 4.2 eV up, which is the classical barrier to capture without light. Any error in HSE06's gap passes into these energies. This isn't the light of a transition within Re's own d or f shells, which wasn't calculated. With so little relaxation the barrier can't be told from noise either. In our tests of an earlier version of this method in GaN, emission peaks were 0.15 to 0.9 eV too low, or 4 to 26% of its gap.", "Where Re has a partly filled d or f shell, its levels are less sure, since r²SCAN misplaces such a shell. That near the valence-band top, and at so high a charge, (+2/+1) may not lie in the gap at all, given the error of the correction for the cell's size.", "With the Fermi level at the valence-band top, the formation energy is 3.67 eV at a charge of +4, 8.33 eV at −3 and 10.94 eV at −4. By these runs those charges are never stable, and in a larger cell the defect may not keep them.", "At a charge of +3 and −2, where it isn't stable, the last carriers may be the band's own, which only so small a cell holds near the defect. The level (+2/+1) lies inside r²SCAN's own valence band, and would leave the gap if it moved with that edge to HSE06's. The level (0/−1) lies inside r²SCAN's own conduction band, and would leave the gap if it moved with that edge to HSE06's. The level (0/−1) lies so near the conduction-band bottom that the charge −1 may not be stable.", "The chemical potentials rest on energies at 0 K in r²SCAN, by our DFT code, of the elements, the host and any competing phases, each relaxed within its symmetry and searched for lower magnetic states in small cells. Those phases were picked from lists of known and predicted crystals by earlier calculations and learned potentials' estimates, so one may have been missed. Unmeasured cells that seem to be only the host with a little of the guest weren't counted.", "The potentials depend on a compound of which our lists have no measured structure. If it isn't really so stable, the defect would usually cost less."], "on HSE06": ["Our DFT code then relaxed the perfect cell and ten of the defect's structures in HSE06, on the same lattice. The perfect cell's atoms hardly moved. The valence-band top and the gap of 1.67 eV are HSE06's by our DFT code for the crystal's own cell, whose atoms were relaxed likewise, but on a k-mesh and with its symmetry kept. That hardly changed the gap.", "At each structure's end our DFT code searched for a lower electronic state, with the net spin free. The atoms were held in that search, so it can miss a state that is lower only once they have moved. For the states that count it found none more than 0.03 eV lower.", "With r²SCAN, VASP also relaxed the states that are stable or nearly so in a larger supercell, of 96 atoms whose images lie 13.9 Å apart, and corrected them likewise. That changed their energies by −0.32 eV at +2, −0.24 eV at +1, −0.26 eV at 0 and −0.17 eV at −1. In that cell they and the perfect crystal were last relaxed with four k-points in place of one, which by itself changed their energies by up to 0.08 eV. HSE06 wasn't run in that cell, and its energies at those charges are given the same changes. Any other charge takes the change of the nearest one that was repeated.", "As the Fermi level rises through the gap, the defect's charge goes from +1 to 0, then −1. (+1/0) lies 0.38 eV above the valence-band top and 1.30 eV below the conduction-band bottom. (0/−1) lies 1.66 eV above the valence-band top and 0.01 eV below the conduction-band bottom.", "Counting from the valence-band top, the study from r²SCAN's energies, in the same gap, has (+2/+1) at 0.07 eV; (+1/0) at 0.40 eV; (0/−1) at 1.63 eV.", "At a charge of +1, with one unpaired electron and 74% of the atoms' spin on one Re, it has 4 As at 2.40 Å, where Al had 4 As at 2.45 Å. At a charge of 0, it has 4 As at 2.40 Å, where Al had 4 As at 2.45 Å. At a charge of −1, with one unpaired electron and 51% of the atoms' spin on one Re, it has 4 As at 2.40 Å, where Al had 4 As at 2.45 Å.", "The defect's own relaxation in HSE06 gained 0.02 eV at +4, 0.01 eV at +3, 0.00 eV at +2, 0.00 eV at +1, 0.00 eV at 0, 0.00 eV at −1, 0.01 eV at −2, 0.00 eV at −3 and 0.01 eV at −4.", "At a charge of +1 the defect can capture an electron from the conduction-band bottom, which frees 1.30 eV. The atoms then move, by 1.0 amu^½ Å in mass-weighted distance, and give 0.07 eV to phonons, so the emission peaks at 1.22 eV. Of that relaxation, 0.03 eV is the correction for the cell's size, mostly for the ions' polarisation beyond it. The motion and its forces are only those within the cell. They relax too little within the cell for the phonons' energy to be told from noise, but by a classical estimate the band is 0.14 eV wide at half its height at 300 K. As it came, that energy is 26 meV, for a Huang–Rhys factor of 2.8, which is only for information. The two states' parabolas cross 5.2 eV up, which is the classical barrier to capture without light. Any error in HSE06's gap passes into these energies. This isn't the light of a transition within Re's own d or f shells, which wasn't calculated. With so little relaxation the barrier can't be told from noise either. This hybrid's light, as it's calculated here, wasn't checked against measurement.", "Where Re has a partly filled d or f shell, its levels are less sure, since its starting structures and spins come from semilocal functionals, and a hybrid too can misplace such a shell.", "The level (0/−1) lies so near the conduction-band bottom that the charge −1 may not be stable."], "on DD-RSH-CAM": ["Our DFT code then relaxed the perfect cell and ten of the defect's structures in DD-RSH-CAM, on the same lattice. The perfect cell's atoms moved by up to 0.01 Å, which gained 0.01 eV, and the defect's structures were given the same moves beforehand. The valence-band top and the gap of 1.89 eV are DD-RSH-CAM's by our DFT code for the crystal's own cell, whose atoms were relaxed likewise, but on a k-mesh and with its symmetry kept. That widened the gap by 0.01 eV. DD-RSH-CAM's share of exact exchange falls from 100% at short range to 9% at long range, which is the inverse of the crystal's electronic permittivity, and is half way between at 0.4 Å.", "At each structure's end our DFT code searched for a lower electronic state, with the net spin free. The atoms were held in that search, so it can miss a state that is lower only once they have moved. For the states that count it found none more than 0.03 eV lower.", "With r²SCAN, VASP also relaxed the states that are stable or nearly so in a larger supercell, of 96 atoms whose images lie 13.9 Å apart, and corrected them likewise. That changed their energies by −0.32 eV at +2, −0.24 eV at +1, −0.26 eV at 0 and −0.17 eV at −1. In that cell they and the perfect crystal were last relaxed with four k-points in place of one, which by itself changed their energies by up to 0.08 eV. DD-RSH-CAM wasn't run in that cell, and its energies at those charges are given the same changes. Any other charge takes the change of the nearest one that was repeated.", "As the Fermi level rises through the gap, the defect's charge goes from +2 to +1, then 0, then −1. (+2/+1) lies 0.06 eV above the valence-band top and 1.83 eV below the conduction-band bottom. (+1/0) lies 0.41 eV above the valence-band top and 1.48 eV below the conduction-band bottom. (0/−1) lies 1.70 eV above the valence-band top and 0.19 eV below the conduction-band bottom.", "Counting from the valence-band top, the study from r²SCAN's energies, in HSE06's gap of 1.7 eV, has (+2/+1) at 0.07 eV; (+1/0) at 0.40 eV; (0/−1) at 1.63 eV. That puts (+2/+1) 1.60 eV, (+1/0) 1.27 eV and (0/−1) 0.04 eV below HSE06's conduction-band bottom.", "At a charge of +2, with two unpaired electrons and 77% of the atoms' spin on one Re, it has 4 As at 2.41 Å, where Al had 4 As at 2.45 Å. At a charge of +1, with one unpaired electron and 79% of the atoms' spin on one Re, it has 4 As at 2.41 Å, where Al had 4 As at 2.45 Å. At a charge of 0, it has 4 As at 2.40 Å, where Al had 4 As at 2.45 Å. At a charge of −1, with one unpaired electron and 54% of the atoms' spin on one Re, it has 4 As at 2.40 Å, where Al had 4 As at 2.45 Å.", "The defect's own relaxation in DD-RSH-CAM gained 0.01 eV at +4, 0.00 eV at +3, 0.00 eV at +2, 0.00 eV at +1, 0.00 eV at 0, 0.01 eV at −1, 0.01 eV at −2, 0.01 eV at −3 and 0.01 eV at −4.", "At a charge of +1 the defect can capture an electron from the conduction-band bottom, which frees 1.48 eV. The atoms then move, by 1.2 amu^½ Å in mass-weighted distance, and give 0.09 eV to phonons, so the emission peaks at 1.39 eV. Of that relaxation, 0.03 eV is the correction for the cell's size, mostly for the ions' polarisation beyond it. The motion and its forces are only those within the cell. They relax too little within the cell for the phonons' energy to be told from noise, but by a classical estimate the band is 0.16 eV wide at half its height at 300 K. As it came, that energy is 26 meV, for a Huang–Rhys factor of 3.7, which is only for information. The two states' parabolas cross 5.1 eV up, which is the classical barrier to capture without light. Any error in DD-RSH-CAM's gap passes into these energies. This isn't the light of a transition within Re's own d or f shells, which wasn't calculated. With so little relaxation the barrier can't be told from noise either. This hybrid's light, as it's calculated here, wasn't checked against measurement.", "Where Re has a partly filled d or f shell, its levels are less sure, since its starting structures and spins come from semilocal functionals, and a hybrid too can misplace such a shell. That near the valence-band top, and at so high a charge, (+2/+1) may not lie in the gap at all, given the error of the correction for the cell's size."]}, "run_times": ["HSE06 single point, with a search for lower states, in our DFT code, 2 runs (48 atoms): 103 to 146 s each on 8 vCPUs (AMD EPYC).", "HSE06 relaxation, with a search for lower states, in our DFT code, 11 runs (48 atoms): 74 to 1,542 s each on 8 vCPUs (AMD EPYC, Intel Xeon).", "HSE06 band edges of the host in our DFT code, 2 runs (8 atoms): 8 to 12 s each on 16 vCPUs (AMD EPYC).", "HSE06 relaxation of the host's own cell in our DFT code (8 atoms): 14 s on 8 vCPUs (AMD EPYC).", "DD-RSH-CAM single point, with a search for lower states, in our DFT code, 2 runs (48 atoms): 232 to 524 s each on 8 vCPUs (Intel Xeon).", "DD-RSH-CAM relaxation, with a search for lower states, in our DFT code, 11 runs (48 atoms): 177 to 2,785 s each on 8 vCPUs (AMD EPYC, Intel Xeon).", "DD-RSH-CAM band edges of the host in our DFT code, 2 runs (8 atoms): 10 to 13 s each on 16 vCPUs (AMD EPYC).", "DD-RSH-CAM relaxation of the host's own cell in our DFT code (8 atoms): 29 s on 8 vCPUs (Intel Xeon).", "HSE06 single point of a reference in our DFT code, 2 runs (1 to 2 atoms): 9 to 20 s each on 8 vCPUs (AMD EPYC).", "r²SCAN single point, with a search for lower states, in our DFT code, 5 runs (48 atoms): 46 to 227 s each on 8 vCPUs (AMD EPYC, Intel Xeon).", "r²SCAN single point of a reference in our DFT code, 2 runs (1 to 2 atoms): 3 to 13 s each on 8 vCPUs (AMD EPYC, Intel Xeon).", "G₀W₀ of the host in our DFT code (8 atoms): 11 s on 16 vCPUs (AMD EPYC).", "G₀W₀ of a doped supercell in our DFT code (48 atoms): 57 s on 16 vCPUs (AMD EPYC)."]}